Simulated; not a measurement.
{"formula": "FePt", "space_group": "I4_1/amd", "property": "magnetocrystalline anisotropy and orbital moments", "method": {"name": "r²SCAN with spin–orbit coupling, in the projected form, by second variation, summed by tetrahedra", "program": "dft", "known_error": "On 20 ferromagnetic metals in our tests, given their measured structures and orders, it had the measured easy direction for 16 and the anisotropy constant within a factor of two for 10, but another order can reverse its sign. r²SCAN has no unique form for spins that can tilt. On 60 random magnets with small cells, in the DFT code but with smearing, older PAW data and coarser k-meshes, the spin–orbit part in its multicollinear form, which we trust less, differed from the projected form's by a median of 21%, and had the other sign for 6. In the projected form, second variation came within 10% of self-consistent runs for 56 of the 58 of those that had both."}, "notes": ["The anisotropy field is 2K/M, the magnetic hardness is √(K/μ₀M²), and the bound on the energy product is for a coercivity as large as that field.", "With so heavy an element, second variation can be a third off a self-consistent result.", "The anisotropy is for 0 K, and includes the dipolar energy. We haven't tested the orbital moments against measurements.", "The remaining notes are on the crystal's structure and ground state.", "r²SCAN puts the magnetic metals Cr, Fe and Co too low in energy beside many of their compounds, so one that has been made can seem unstable, most of all where that element is among its competing phases.", "r²SCAN can give a metal moments that are too large, or that the real one lacks, and can choose the wrong order."], "caution": "The crystal's structure or ground state is in some doubt; see the notes after the results.", "values": {"anisotropy_constant_MJ_per_m3": 2.04, "anisotropy_energy_meV_per_magnetic_atom": 0.36, "easy_axis": "c", "direction_is_clear_of_the_k_point_error": true, "anisotropy_field_T": 3.4, "magnetic_hardness_parameter": 1.06, "bound_on_the_energy_product_kJ_per_m3": 456, "spin_magnetisation_T": 1.51, "orbital_moments_μB": {"spins along c": {"Fe": 0.07, "Pt": 0.107}, "spins along a": {"Fe": 0.089, "Pt": 0.1}}}, "measured": ["Measured on FePt (L1_0, P4/mmm): magnetic anisotropy constant 7 MJ/m³ (uniaxial).", "Measured on FePt (L1_0, P4/mmm): magnetic anisotropy constant 6.6 MJ/m³ (uniaxial Ku).", "Measured on FePt (L1_0, P4/mmm): saturation magnetisation 1.445 T (298 K).", "Measured on FePt (L1_0, P4/mmm): saturation magnetisation 1.433 T (approximate)."], "structure": {"origin_choice": 2, "cell": {"a": 3.769, "c": 7.873}, "sites": [["Fe", "4a", 0, 0.75, 0.125], ["Pt", "4b", 0, 0.25, 0.375]], "relaxed_in": "r²SCAN", "starting_structure": "a calculated one from the Alexandria database"}, "ground_state": {"method": "r²SCAN", "program": "dft", "energy_above_hull_meV_per_atom": 63, "magnetic_order": "ferromagnetic"}, "notes_on_the_results": {"notes": ["Spin–orbit coupling is added to the collinear state by second variation. In r²SCAN the spin moments within atomic spheres are Fe 3.29, Pt 0.47 μB. The magnetic atoms are taken to be those of Fe.", "The easy axis is c. Spins at right angles to it, along a, cost 0.356 meV per magnetic atom more, so K = 2.04 MJ/m³, to within about 0.33 from the k-points and how they are summed.", "In meV per magnetic atom, the energy along a less that along c is made of +0.222 from spin–orbit coupling in second variation with smearing, +0.115 from removing the smearing and +0.019 from the dipolar fields between the atoms (without a sample's shape). Half the change in each element's spin–orbit energy is Fe −0.152, Pt +0.494. That splits what two elements cause together equally between them, and would add up to the first part if second order were exact. Here the shares add up to +0.342, which is far from it, so they are at best a rough guide to which element causes the anisotropy.", "Orbital moments are means over a site's atoms, projected on orthogonalised (Löwdin) atomic orbitals, in second variation, and positive where parallel to the atom's spin.", "The dipolar part is summed over the spin density of the run without spin–orbit coupling. It leaves out each atom's field on itself, taking an atom to be all the points that lie nearest to it.", "In its projected form, r²SCAN sees the spin density only along the direction that is being tested, so a tilt of the spins away from that direction has no exchange field.", "By the DFT code's own check, second variation's spin–orbit part may be off even in sign, through terms of higher order in the coupling or too coarse a k-mesh.", "The finest k-mesh has 23,328 points. The directions' energies are summed on it by tetrahedra, which have no smearing but converge more slowly with the k-mesh. The density, the spin and orbital moments and the elements' shares have a Gaussian smearing of 0.1 eV. The PAW data and the cutoff, of 627 eV, are the defaults of the DFT code.", "The remaining notes are on the crystal's structure and ground state.", "The crystal lies 63 meV per atom above another structure of this formula, a measured one (COD 1540807) in space group P4/mmm."]}, "run_times": {"this_property": ["r²SCAN single point (4 atoms, 864 k-points, spin-polarised): 14 s on 4 vCPUs (Intel Xeon).", "NumPy and SciPy, dipolar sum over the spin density: 2 s on 4 vCPUs (Intel Xeon).", "r²SCAN single point with force-theorem magnetic anisotropy, continued from the converged state, 2 runs (4 atoms, 864 k-points, spin-polarised): 1.8 min (6,912-point k-mesh for the non-self-consistent bands) and 4.3 min (23,328-point k-mesh for the non-self-consistent bands) on 4 vCPUs (Intel Xeon).", "Together these used 25 vCPU-minutes."]}}